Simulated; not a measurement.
{"series": "β-Hydride elimination from NHEt in MMe2(NHEt), in the gas", "what_changes": "the central atom, M", "about": "These values are gathered from the members' own records, and the series may have further members that aren't given here. A pair of members is compared in the methods that have both. The methods disagree on it if two put it in opposite orders, each by more than any stated margin, and it's otherwise too close to tell if one is within that margin. Signs are counted likewise. A percentage is null where the mean size is within the margin. Agreement between methods doesn't show that they're right.", "quantities": [{"quantity": "the reaction's enthalpy at 298 K, in kJ/mol", "methods_and_checks": ["Single points, in Gaussian bases, on PBE0-D3(BJ) structures, with shared vibrational and spin–orbit terms. CCSD(T) is in a triple-zeta basis, with MP2's correction to quadruple zeta. A member may never have been made. The check that follows covers only the members that are marked as within it. On 16 measured enthalpies of reductive elimination (of H2, CH4, SiH4 or a halogen, mostly from groups 13 and 14), ωB97M-V is off by a mean of 11 kJ/mol (3.7%), and passes the marks that were set beforehand."], "members": [{"member": "BMe2(NHEt)", "ωB97M-V": 225.0, "PBE0-D3(BJ)": 235.8, "r²SCAN-D4": 227.0, "ωB97M(2)": 227.1, "CCSD(T)": 224.0}, {"member": "AlMe2(NHEt)", "ωB97M-V": 184.0, "PBE0-D3(BJ)": 191.8, "r²SCAN-D4": 188.9, "ωB97M(2)": 184.5, "CCSD(T)": 184.1}, {"member": "GaMe2(NHEt)", "ωB97M-V": 135.6, "PBE0-D3(BJ)": 145.8, "r²SCAN-D4": 141.1, "ωB97M(2)": 141.1, "CCSD(T)": 141.6}, {"member": "InMe2(NHEt)", "ωB97M-V": 103.5, "PBE0-D3(BJ)": 113.4, "r²SCAN-D4": 109.5, "ωB97M(2)": 109.7, "CCSD(T)": 109.2}], "agreement": {"margin": 4.0, "all methods": {"on_each_member's_sign": {"agree": 4, "disagree": 0}, "on_each_pair's_order": {"agree": 6, "disagree": 0}}, "PBE0-D3(BJ) against ωB97M-V": {"on_each_member's_sign": {"agree": 4, "disagree": 0}, "on_each_pair's_order": {"agree": 6, "disagree": 0}, "mean_difference": 9.68, "mean_absolute_difference_as_percent_of_the_mean_size": 6.0, "mean_absolute_difference_in_changes_between_members_as_percent_of_their_mean_size": 2.3}, "r²SCAN-D4 against ωB97M-V": {"on_each_member's_sign": {"agree": 4, "disagree": 0}, "on_each_pair's_order": {"agree": 6, "disagree": 0}, "mean_difference": 4.6, "mean_absolute_difference_as_percent_of_the_mean_size": 2.8, "mean_absolute_difference_in_changes_between_members_as_percent_of_their_mean_size": 3.1}, "ωB97M(2) against ωB97M-V": {"on_each_member's_sign": {"agree": 4, "disagree": 0}, "on_each_pair's_order": {"agree": 6, "disagree": 0}, "mean_difference": 3.57, "mean_absolute_difference_as_percent_of_the_mean_size": 2.2, "mean_absolute_difference_in_changes_between_members_as_percent_of_their_mean_size": 5.0}, "CCSD(T) against ωB97M-V": {"on_each_member's_sign": {"agree": 4, "disagree": 0}, "on_each_pair's_order": {"agree": 6, "disagree": 0}, "mean_difference": 2.7, "mean_absolute_difference_as_percent_of_the_mean_size": 2.0, "mean_absolute_difference_in_changes_between_members_as_percent_of_their_mean_size": 6.4}}}, {"quantity": "the saddle point's enthalpy over the separate reactants at 298 K, in kJ/mol", "methods_and_checks": ["Single points, in Gaussian bases, on PBE0-D3(BJ) structures, with shared vibrational and spin–orbit terms. CCSD(T) is in a triple-zeta basis, with MP2's correction to quadruple zeta. A member may never have been made. The check that follows covers only the members that are marked as within it. A check on 9 measured activation energies (of β-hydride elimination from alkyls of B, Al and Ga, and of the decay of SiH4, Si2H6 and GeH4) missed its marks, as only 5 gave a saddle in PBE0. With ωB97M-V added for such saddles, 9 of the same cases give one, and ωB97M-V is off by a mean of 10 kJ/mol (6.3%), and most on Si2H6, whose saddle lies under its products. Its changes between like molecules are 83% off, and too few are clear for a verdict."], "members": [{"member": "BMe2(NHEt)", "ωB97M-V": 229.2, "PBE0-D3(BJ)": 226.1, "r²SCAN-D4": 217.8, "ωB97M(2)": 231.4, "CCSD(T)": 231.1}, {"member": "AlMe2(NHEt)", "note": "In enthalpy the saddle lies below the separate products, so parting those takes more than this barrier.", "ωB97M-V": 145.8, "PBE0-D3(BJ)": 138.8, "r²SCAN-D4": 127.6, "ωB97M(2)": 149.7, "CCSD(T)": 150.1}, {"member": "GaMe2(NHEt)", "ωB97M-V": 148.2, "PBE0-D3(BJ)": 142.9, "r²SCAN-D4": 130.2, "ωB97M(2)": 150.7, "CCSD(T)": 150.0}, {"member": "InMe2(NHEt)", "ωB97M-V": 128.3, "PBE0-D3(BJ)": 124.0, "r²SCAN-D4": 110.7, "ωB97M(2)": 130.7, "CCSD(T)": 130.0}], "agreement": {"margin": 4.0, "all methods": {"on_each_member's_sign": {"agree": 4, "disagree": 0}, "on_each_pair's_order": {"agree": 5, "disagree": 0, "too_close_to_tell": 1}}, "PBE0-D3(BJ) against ωB97M-V": {"on_each_member's_sign": {"agree": 4, "disagree": 0}, "on_each_pair's_order": {"agree": 5, "disagree": 0, "too_close_to_tell": 1}, "mean_difference": -4.92, "mean_absolute_difference_as_percent_of_the_mean_size": 3.0, "mean_absolute_difference_in_changes_between_members_as_percent_of_their_mean_size": 4.2}, "r²SCAN-D4 against ωB97M-V": {"on_each_member's_sign": {"agree": 4, "disagree": 0}, "on_each_pair's_order": {"agree": 5, "disagree": 0, "too_close_to_tell": 1}, "mean_difference": -16.3, "mean_absolute_difference_as_percent_of_the_mean_size": 10.0, "mean_absolute_difference_in_changes_between_members_as_percent_of_their_mean_size": 6.8}, "ωB97M(2) against ωB97M-V": {"on_each_member's_sign": {"agree": 4, "disagree": 0}, "on_each_pair's_order": {"agree": 5, "disagree": 0, "too_close_to_tell": 1}, "mean_difference": 2.75, "mean_absolute_difference_as_percent_of_the_mean_size": 1.7, "mean_absolute_difference_in_changes_between_members_as_percent_of_their_mean_size": 1.7}, "CCSD(T) against ωB97M-V": {"on_each_member's_sign": {"agree": 4, "disagree": 0}, "on_each_pair's_order": {"agree": 5, "disagree": 0, "too_close_to_tell": 1}, "mean_difference": 2.42, "mean_absolute_difference_as_percent_of_the_mean_size": 1.5, "mean_absolute_difference_in_changes_between_members_as_percent_of_their_mean_size": 2.6}}}]}